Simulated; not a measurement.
{"formula": "CoO", "space_group": "R-3m", "property": "relaxed structure and formation energy", "method": {"name": "r²SCAN+U (U = 2.3 eV on Co)", "program": "dft", "known_error": "On oxides and halides with a U in our tests, it missed measured formation enthalpies by 0.03 eV per atom and volumes by 1% on average. Its competing phases and elements may have used any of our builds. Put on one zero, their energies agreed within 0.13 meV per atom in nine of ten, but about one magnetic run in fifty ended in another state."}, "notes": ["A learned potential took the relaxation's first steps, and DFT finished it. No distortion of lower symmetry was looked for, except any that an order of spins or orbitals brings, so the crystal may be unstable against one.", "The hull is built from a list of measured and predicted phases of these elements, in the same method. Most of those were relaxed by a learned potential and then loosely by DFT, which in a few left the potential's cell as it was.", "The energies of the metals with a U, and of O₂, F₂ and Cl₂, each have a shift that is fitted to measured formation enthalpies.", "The formation energy is relative to Co's fitted energy and O₂'s fitted energy.", "Its gap is called direct or indirect in the zone of the magnetic cell, which is twice as large as the crystal's primitive cell and folds its bands.", "In our tests on oxides, the gap in r²SCAN with a U missed measured ones by 0.5 eV on average, and was about as often too wide as too narrow.", "r²SCAN+U can choose the wrong magnetic order, or give one to a crystal that really has none.", "With a U, an order of the d orbitals can distort a crystal far more than it really does."], "caution": "Some of these results are doubtful; see the notes after them.", "values": {"formation_energy_eV_per_atom": -1.23, "energy_above_hull_meV_per_atom": 0, "band_gap_eV": 2.67, "gap_is_direct": false, "least_direct_gap_eV": 3.13, "density_g_per_cm3": 6.43, "volume_Å3_per_atom": 9.67, "magnetic_order": "antiferromagnetic", "kind_of_order_is_decided_in_this_method": true, "net_moment_μB_per_formula_unit": 0.0, "dimensions_of_bonding": 3, "is_polar": false, "nearest_neighbours_Å": {"Co–O": 2.13}, "neighbours": {"Co": "6 O at 2.13 Å [CoO₆ octahedron]", "O": "6 Co at 2.13 Å"}, "shortest_distances_of_other_pairs_Å": {"Co–Co": 3.0}, "lowest_mixture_of_other_formulas": [{"formula": "Co17O18", "space_group": "P-1", "share_of_atoms": 0.972, "formation_energy_eV_per_atom": -1.195, "structure_is_by_analogy": true}, {"formula": "Co", "share_of_atoms": 0.028}], "energy_above_that_mixture_meV_per_atom": -68}, "measured": ["Measured at an unlisted temperature, in space group Fm-3m: a = 4.263 Å (Sasaki et al., Proceedings of the Japan Academy Series B, 1979; COD 1533087). The relaxed volume is 0.1% smaller. The relaxed crystal is less symmetric than the measured one: its cell's shape differs by strains of up to 0.8%.", "The measured enthalpy of formation is −1.232 eV per atom, at room temperature, taken here to be of the form with space group Fm-3m (quoted by Friedrich et al., arXiv:1811.08952, 2018).", "The measured magnetic order is antiferromagnetic, in a type-II pattern, at 6 K, by elastic neutron scattering, on a single crystal (Yamani et al., arXiv:1003.4166, 2010).", "The measured ordered moment of its Co atoms is 3.98 μB, at a low temperature (quoted by Yamani et al., arXiv:1003.4166, 2010).", "The measured Néel temperature is 289 K, by heat capacity, on a single crystal (Kant et al., arXiv:0809.0997, 2008).", "The measured bulk modulus is 180 GPa, in the paramagnetic phase (quoted by Wang et al., Physical Review B, 2012).", "The measured melting point is 2103 K (quoted by WebElements).", "The measured heat capacity is 27.6 J/(K·mol of atoms), at 298 K, from a thermochemical table (quoted by the CRC Handbook of Chemistry and Physics, 2000).", "The measured standard entropy is 26.5 J/(K·mol of atoms), at 298 K, from a thermochemical table (quoted by the CRC Handbook of Chemistry and Physics, 2000).", "The measured highest infrared-active phonon that isn't an LO mode is 336 cm⁻¹, at room temperature, by infrared reflectivity, on a single crystal (Kant et al., arXiv:0809.0997, 2008).", "The measured static permittivity is 12.9, at 298 K, by dielectric spectroscopy, on a single crystal (Rao and Smakula, Journal of Applied Physics, 1965).", "The measured electronic permittivity is 5, at room temperature, by infrared reflectivity, on a single crystal (Kant et al., arXiv:0809.0997, 2008).", "A measured enthalpy of formation is usually for about 298 K, and from the elements in their standard states. It includes zero-point motion and the heat that the compound and its elements take up from 0 K, which a calculated formation energy leaves out.", "A measured gap includes the effects of vibrations and of spin–orbit coupling, which usually narrow it, and an optical one is lower again by the exciton's binding. Where the gap is indirect, a value that isn't said to be direct or indirect may be the lowest direct gap.", "A real order can be non-collinear, or repeat over a longer distance than any of the few arrangements that are calculated.", "An ordered moment that is measured by neutrons includes the orbital part, and in an antiferromagnet is lowered by zero-point fluctuations of the spins, while a calculated one is the spin within a sphere.", "Measured on CoO (phase not stated): density 6.45 g/cm³ (cubic).", "Measured on CoO (Fm-3m): density 6.5 g/cm³ (298 K).", "Measured on CoO (rocksalt, Fm-3m): density 6.5 g/cm³.", "Measured on CoO (Fm-3m): formation enthalpy -55.2 kcal/mol (298 K).", "Measured on CoO (cubic, Fm-3m): formation enthalpy -239.3 kJ/mol (298 K).", "Measured on CoO (Fm-3m): formation enthalpy -237.9 kJ/mol, or -1.233 eV/atom.", "Measured on CoO (Fm-3m): volume 9.71 Å³/atom (diffraction).", "Measured on CoO (Fm-3m): volume 9.68 Å³/atom (diffraction)."], "structure": {"cell": {"a": 3.025, "c": 7.321}, "sites": [["Co", "3a", 0, 0, 0], ["O", "3b", 0, 0, 0.5]], "relaxed_in": "r²SCAN+U (U = 2.3 eV on Co)", "before_relaxation": {"source": "a measured one from the Crystallography Open Database", "space_group": "Fm-3m", "cell": {"a": 4.263}, "sites": [["Co", "4a", 0, 0, 0], ["O", "4b", 0.5, 0.5, 0.5]]}}, "notes_on_the_results": {"notes": ["The crystal's structure is within 0.1 Å of space group Fm-3m.", "The crystal's relaxation began in space group Fm-3m with 2 atoms in the primitive cell, and didn't keep that symmetry.", "Through its 6 O, Co shares edges with 12 Co, and corners with 6 Co (Co–O–Co 180°).", "Another structure of this formula, one from the Materials Project in space group P6_3mc, lies 3 meV per atom below the crystal, which counts as a tie, and its volume is about 23% larger.", "The lowest calculated mixture of competing phases rests on the fitted energy of Co, with which that metal's compounds are usually off by 0.1 eV for each of its atoms, and seldom by over 0.3. Alloys and other metal-rich compounds of Co are left out in r²SCAN+U, and one of them might lower the mixture.", "Occupations of the d shells' natural orbitals, out of 1 for each spin, with U = 2.3 eV on Co: Co, majority 1.00 × 3, 0.99 × 2 and minority 0.99 × 2, 0.13 × 2, 0.05.", "The electrons with a U may settle in several states, and this is the lowest that a search found in this cell. The orbitals with a U have less symmetry than the starting structure, and the atoms were free to follow."]}, "run_times": {"relaxation_and_ground_state": ["r²SCAN+U single point, 3 runs (2 atoms, spin-polarised): from 2 s (432 k-points) to 12 s (8×8×8 k-mesh) on 4 vCPUs (Intel Xeon), summing to 17 s.", "r²SCAN+U search for the lowest filling of the orbitals, 4 runs (spin-polarised, light settings): from 2 s to 59 s (both of those: 4 atoms, 64 k-points) on 4 vCPUs, summing to 82 s.", "r²SCAN+U single point, 19 runs: from 3 s (2 atoms, 432 k-points, spin-polarised) to 14 s (4 atoms, 256 k-points, spin-polarised) on 4 vCPUs, summing to 2.4 min.", "r²SCAN+U relaxation, 6 runs (spin-polarised): from 4 s (2 atoms, 432 k-points, 6 steps) to 31 s (4 atoms, 256 k-points, 8 steps) on 4 vCPUs, summing to 67 s.", "r²SCAN+U relaxation (4 atoms, 864 k-points, spin-polarised, 2 steps): 12 s on 16 vCPUs (AMD EPYC).", "r²SCAN+U single point with band energies, 3 runs (4 atoms, 864 k-points, spin-polarised): from 8 s (bands at 7 k-points) to 13 s (bands at 154 k-points) on 4 vCPUs (AMD EPYC), summing to 30 s.", "Together these used 26 vCPU-minutes."]}}